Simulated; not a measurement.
{"formula": "CrRuSb6", "space_group": "C2/m", "property": "Mössbauer parameters", "of": {"nucleus": "121Sb"}, "method": {"name": "r²SCAN+rVV10", "program": "dft", "known_error": "In our tests its isomer shifts missed 16 measured ones by 0.5 mm/s on average, and its quadrupole couplings missed 83 measured ones of various elements, three of them Sb's, by 10% in the median."}, "notes": ["The parameters are for atoms at rest. Velocities are for the γ ray of 37.13 keV. The coupling is eQVzz, for the ground level's tabulated quadrupole moment Q of −543 mb (Stone, IAEA, INDC(NDS)-0833, 2021). A site's number counts its element's sites in the structure's order.", "The hyperfine field rests on the calculated magnetic order, leaves out its orbital and dipolar parts, and isn't given as a value. At Sb in Pd₂MnSb it was 15% too large (Phys. Rev. C 13, OSTI 7362589).", "The isomer shift is against InSb, from the density at the nucleus by a straight line that is fitted to the measured shifts of 16 sites. In our tests that line put InSb itself at +0.47 mm/s, and not at zero. How well it ranks similar crystals hasn't been tested.", "Spin–orbit coupling is left out, which can move the gradients at and beside Sb. In our tests it moved some heavy elements' by next to nothing, and Bi's in Bi₂Se₃ by over half.", "The gradients are those of the magnetic state, whose order, uneven filling of the orbitals or slight distortion can give a site a gradient or an asymmetry that the structure's symmetry forbids.", "Where the asymmetry is near 1, the signs and Vzz's axis say little.", "The remaining notes are on the crystal's structure and ground state.", "r²SCAN puts the magnetic metals Cr, Fe and Co too low in energy beside many of their compounds, so one that has been made can seem unstable, most of all where that element is among its competing phases.", "r²SCAN+rVV10 can give a metal moments that are too large, or that the real one lacks, and can choose the wrong order."], "values": {"sites": {"Sb1": {"isomer_shift_mm_per_s": -0.6, "quadrupole_coupling_mm_per_s": 11.11, "Vzz_1e21_V_per_m2": -25.3, "asymmetry": 0.56, "Vzz_axis": "along b", "contact_hyperfine_field_T": null}, "Sb2": {"isomer_shift_mm_per_s": -0.4, "quadrupole_coupling_mm_per_s": 7.07, "Vzz_1e21_V_per_m2": -16.1, "asymmetry": 0.92, "Vzz_axis": "along b", "contact_hyperfine_field_T": null}, "Sb3": {"isomer_shift_mm_per_s": -0.58, "quadrupole_coupling_mm_per_s": 10.04, "Vzz_1e21_V_per_m2": -22.9, "asymmetry": 0.54, "Vzz_axis": "at 28° to its shortest bond (to Ru)", "contact_hyperfine_field_T": null}, "Sb4": {"isomer_shift_mm_per_s": -0.64, "quadrupole_coupling_mm_per_s": 9.47, "Vzz_1e21_V_per_m2": -21.6, "asymmetry": 0.53, "Vzz_axis": "at 23° to its shortest bond (to Ru)", "contact_hyperfine_field_T": null}}, "mean_isomer_shift_mm_per_s": -0.57}, "structure": {"cell": {"a": 13.214, "b": 9.335, "c": 9.416, "beta": 134.37}, "sites": [["Cr", "4e", 0.25, 0.25, 0], ["Ru", "4f", 0.25, 0.25, 0.5], ["Sb", "4i", 0.1525, 0, 0.4868], ["Sb", "4i", 0.1519, 0, 0.7978], ["Sb", "8j", 0.0084, 0.3435, 0.1619], ["Sb", "8j", 0.1548, 0.3453, 0.6489]], "relaxed_in": "r²SCAN+rVV10", "starting_structure": "a calculated one from the Alexandria database"}, "ground_state": {"method": "r²SCAN+rVV10", "program": "dft", "energy_above_hull_meV_per_atom": 55, "magnetic_order": "ferromagnetic"}, "notes_on_the_results": {"notes": ["At Sb1 the calculation gives a contact hyperfine field of −6.8 T, counted as positive along the crystal's net spin moment.", "At Sb2 the calculation gives a contact hyperfine field of −21.7 T, counted as positive along the crystal's net spin moment.", "At Sb3 the calculation gives a contact hyperfine field of −18.1 T, counted as positive along the crystal's net spin moment.", "At Sb4 the calculation gives a contact hyperfine field of −19.9 T, counted as positive along the crystal's net spin moment.", "By Löwdin's projections, Sb1's valence shell holds 1.66 s and 3.14 p electrons, of which the p orbital along the axis of Vzz holds 1.18 electrons, and the two across it 0.98 each on average; Sb3's valence shell holds 1.68 s and 3.30 p electrons, of which the p orbital along the axis of Vzz holds 1.24 electrons, and the two across it 1.03 each on average; Sb4's valence shell holds 1.68 s and 3.29 p electrons, of which the p orbital along the axis of Vzz holds 1.22 electrons, and the two across it 1.03 each on average. These counts move charge from anions to cations, so they compare only between sites with like neighbours, and to about 0.03 electron. In our tests such counts followed large changes of a gradient, but not always those of about 10%. In a few test crystals an s electron was worth about −19 mm/s of shift, and a p electron +1."]}, "run_times": {"this_property": ["r²SCAN+rVV10 single point with electric field gradients, 2 runs (16 atoms, spin-polarised): 53 s (6×6×6 k-mesh) and 3.0 min (500 k-points) on 16 vCPUs.", "r²SCAN+rVV10 single point (16 atoms, 256 k-points, spin-polarised): 2.7 min on 16 vCPUs (Intel Xeon).", "Together these used 1.7 vCPU-hours."]}}